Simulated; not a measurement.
{"material": "amorphous Er₀.₇Al₀.₃O₀.₉₁N₀.₃₉ on monolayer WSe₂", "family": "amorphous insulators on monolayer channels", "design": {"channel": "WSe2", "host": "Er", "guest": "Al", "share": 0.3, "nitrogen": 0.3}, "what": "one cell of amorphous Er₀.₇Al₀.₃O₀.₉₁N₀.₃₉", "formula": "Al14Er32N18O42", "method": "Quenched from the melt with the learned potential PET-MAD, which also gave the vibrations, and relaxed with its cell in r²SCAN (our DFT code). The gap with vibrations is from one snapshot, so its difference from the gap at rest is noisy. A gap is at Γ. It passes over one filled level for every 20 anions, and up to as many empty ones that are spread over fewer than ten atoms. The optical permittivity is from r²SCAN in VASP.", "check_against_measurements": {"summary": "This method failed its check, against 20 barriers for holes by photoemission on MoS₂ and WS₂ of one or more layers. A change of insulator was 1.31 eV off (root mean square), where 0.5 was allowed and predicting no change gives 1.28. The values were 1.0 eV off, and the worst, one each of TiO₂ and ZnO, 2.5 eV. Three changes of channel on silica were 0.95 eV off, against 0.57. Six conduction edges by internal photoemission were from 0.4 eV too low to 1.4 eV too high. These figures are from before hydrogen was tethered to the anions in the melt. The channel's gap, which the barrier for electrons subtracts, is unchecked, as are the density, the permittivity and the bonds.", "properties": {}}, "known_limit": "Where our DFT code holds a lanthanide's 4f shell in the core, it uses pslibrary's PAW files with an added f projector. That projector was set by agreement with VASP, so a repeat in VASP isn't wholly independent.", "caveats": ["The learned potential treated Er as Y. DFT has Er with its 4f shell in the core, so the edges leave out any 4f levels.", "By our own rule, a cell is partly crystallised if its cations' strongest Bragg peak is over half a perfect crystal's. Glassy ones have 0.15 to 0.4 of it, and some lie between.", "The hybrid's gaps of these glasses can miss those of real films by about 2 eV either way. Silica's is 9.9 eV against a measured 8.9 (Afanas'ev and Stesmans, 2000)."], "quench_ps": 14.4, "partly_crystallised": false, "density_g_cm3": 7.169, "optical_permittivity_zz": 4.027, "gap_ev": {"r2scan": 2.6, "hse06": 3.374, "dielectric_dependent_pbe0": 4.082, "dielectric_dependent_pbe0_with_vibrations": 3.546}, "cations": {"Al": {"anions_around": 4.0, "median_bond_angstrom": 1.826}, "Er": {"anions_around": 5.625, "median_bond_angstrom": 2.263}}, "largest_force_left_ev_angstrom": 0.022, "structure_from_learned_potential": {"lattice_angstrom": [[11.698, 0.0, 0.0], [0.0, 11.698, 0.0], [0.0, 0.0, 11.698]], "sites_fractional": [["O", 0.2709, 0.5251, 0.9073], ["O", 0.9377, 0.6242, 0.2982], ["O", 0.9293, 0.4003, 0.4167], ["Er", 0.1855, 0.3741, 0.8285], ["N", 0.4042, 0.6999, 0.3936], ["O", 0.7133, 0.4489, 0.331], ["Er", 0.6213, 0.918, 0.1528], ["Er", 0.2112, 0.8363, 0.708], ["Er", 0.6869, 0.6475, 0.7145], ["O", 0.8906, 0.0148, 0.7735], ["Er", 0.4988, 0.2981, 0.1611], ["O", 0.1324, 0.976, 0.7947], ["N", 0.6947, 0.9587, 0.3256], ["Er", 0.9945, 0.1364, 0.1124], ["Er", 0.4969, 0.2206, 0.8028], ["O", 0.0161, 0.4703, 0.8457], ["Al", 0.4379, 0.0028, 0.6006], ["Er", 0.0035, 0.3581, 0.585], ["O", 0.8878, 0.2406, 0.9897], ["O", 0.2467, 0.7211, 0.1606], ["Al", 0.6695, 0.0567, 0.4503], ["Al", 0.6461, 0.8192, 0.9271], ["Er", 0.5445, 0.5804, 0.3251], ["Er", 0.2353, 0.2187, 0.6193], ["N", 0.0559, 0.8789, 0.5501], ["N", 0.3119, 0.6747, 0.6553], ["Er", 0.7095, 0.3104, 0.6352], ["O", 0.4538, 0.4144, 0.3526], ["O", 0.2471, 0.7614, 0.888], ["N", 0.1053, 0.4699, 0.0958], ["Al", 0.1536, 0.1872, 0.3689], ["O", 0.0912, 0.2186, 0.7587], ["O", 0.0313, 0.7479, 0.762], ["O", 0.4277, 0.6568, 0.0265], ["Er", 0.0471, 0.4745, 0.2822], ["N", 0.5604, 0.7289, 0.6067], ["Al", 0.3064, 0.4018, 0.3254], ["N", 0.0833, 0.9911, 0.0352], ["O", 0.3644, 0.0033, 0.9532], ["Al", 0.8354, 0.9919, 0.2724], ["N", 0.6346, 0.9811, 0.9572], ["O", 0.0351, 0.6262, 0.538], ["O", 0.5233, 0.3179, 0.648], ["Er", 0.4035, 0.0054, 0.3452], ["Er", 0.8169, 0.5569, 0.4475], ["Al", 0.5747, 0.614, 0.0279], ["Al", 0.2712, 0.6913, 0.3138], ["N", 0.3249, 0.898, 0.5502], ["O", 0.5905, 0.5967, 0.8726], ["N", 0.5644, 0.5002, 0.1393], ["Er", 0.2163, 0.5596, 0.5451], ["O", 0.3817, 0.1308, 0.5434], ["Er", 0.2946, 0.5437, 0.0937], ["Er", 0.8421, 0.6928, 0.1397], ["O", 0.0826, 0.1903, 0.5049], ["O", 0.7061, 0.1952, 0.8079], ["Er", 0.0989, 0.6372, 0.9037], ["Er", 0.0876, 0.8417, 0.1461], ["N", 0.2231, 0.5351, 0.3324], ["O", 0.9237, 0.8666, 0.2483], ["O", 0.9006, 0.0938, 0.363], ["O", 0.7021, 0.2881, 0.1704], ["Er", 0.9871, 0.8984, 0.8845], ["Al", 0.4105, 0.7458, 0.5479], ["O", 0.7568, 0.9879, 0.5599], ["O", 0.1362, 0.2478, 0.9997], ["O", 0.8214, 0.5053, 0.1086], ["O", 0.5335, 0.2344, 0.9928], ["Er", 0.7058, 0.9946, 0.7454], ["O", 0.7632, 0.4928, 0.617], ["Al", 0.7041, 0.4413, 0.1781], ["Er", 0.4846, 0.2642, 0.4649], ["N", 0.1874, 0.4016, 0.6368], ["Er", 0.9178, 0.1912, 0.8048], ["O", 0.3126, 0.2298, 0.8031], ["O", 0.4696, 0.1656, 0.2921], ["O", 0.206, 0.0377, 0.3701], ["Er", 0.3565, 0.8302, 0.0368], ["Er", 0.6719, 0.8191, 0.478], ["O", 0.737, 0.8095, 0.8072], ["N", 0.5064, 0.0327, 0.7382], ["Er", 0.2091, 0.0948, 0.9067], ["N", 0.0868, 0.2575, 0.2425], ["Er", 0.9472, 0.4178, 0.0042], ["O", 0.5392, 0.9813, 0.4864], ["O", 0.1667, 0.8015, 0.3534], ["O", 0.8426, 0.7397, 0.5541], ["O", 0.492, 0.8185, 0.8852], ["O", 0.2686, 0.2834, 0.4096], ["Er", 0.9403, 0.0623, 0.5533], ["Al", 0.1896, 0.9131, 0.4638], ["Er", 0.7077, 0.1644, 0.0067], ["Al", 0.982, 0.7457, 0.6217], ["O", 0.3113, 0.3613, 0.1701], ["Al", 0.1671, 0.3238, 0.1249], ["N", 0.6667, 0.7449, 0.0651], ["Er", 0.4026, 0.6486, 0.8241], ["O", 0.8177, 0.0561, 0.1358], ["N", 0.6707, 0.2125, 0.4644], ["O", 0.442, 0.912, 0.1881], ["Er", 0.8022, 0.2678, 0.3465], ["Al", 0.4907, 0.9722, 0.8798], ["O", 0.7005, 0.6809, 0.3571], ["Er", 0.9844, 0.772, 0.3977], ["N", 0.8795, 0.2301, 0.6282], ["N", 0.987, 0.7419, 0.022]]}, "structure_after_r2scan": {"lattice_angstrom": [[11.671, 0.057, -0.122], [0.057, 11.58, 0.029], [-0.122, 0.029, 11.406]], "sites_fractional": [["O", 0.2737, 0.5225, 0.9084], ["O", 0.9382, 0.6237, 0.299], ["O", 0.9342, 0.4019, 0.4205], ["Er", 0.1847, 0.3737, 0.8303], ["N", 0.4048, 0.6967, 0.3861], ["O", 0.7171, 0.4488, 0.3385], ["Er", 0.6121, 0.9108, 0.155], ["Er", 0.2117, 0.8337, 0.705], ["Er", 0.6817, 0.6442, 0.7158], ["O", 0.891, 0.0138, 0.7794], ["Er", 0.5029, 0.3005, 0.164], ["O", 0.1373, 0.9778, 0.7895], ["N", 0.6958, 0.9606, 0.3205], ["Er", 0.9989, 0.1403, 0.1086], ["Er", 0.4963, 0.2198, 0.8041], ["O", 0.0166, 0.4738, 0.8397], ["Al", 0.4385, 0.0006, 0.5991], ["Er", 0.0058, 0.3543, 0.5921], ["O", 0.8889, 0.247, 0.9874], ["O", 0.2409, 0.7203, 0.1537], ["Al", 0.6687, 0.0571, 0.4482], ["Al", 0.6455, 0.8187, 0.9277], ["Er", 0.5474, 0.5785, 0.3331], ["Er", 0.2362, 0.2202, 0.6202], ["N", 0.0571, 0.8791, 0.551], ["N", 0.3124, 0.6725, 0.6532], ["Er", 0.708, 0.3106, 0.6374], ["O", 0.4538, 0.415, 0.3581], ["O", 0.2454, 0.7592, 0.8868], ["N", 0.1049, 0.4737, 0.0895], ["Al", 0.1509, 0.1887, 0.369], ["O", 0.0878, 0.2228, 0.7546], ["O", 0.0357, 0.7473, 0.7646], ["O", 0.4263, 0.6575, 0.0307], ["Er", 0.0455, 0.4736, 0.2799], ["N", 0.5625, 0.7245, 0.5979], ["Al", 0.3067, 0.4014, 0.3269], ["N", 0.0885, 0.9917, 0.0338], ["O", 0.3636, 0.0029, 0.9532], ["Al", 0.836, 0.9952, 0.2685], ["N", 0.6349, 0.9811, 0.9626], ["O", 0.036, 0.6262, 0.5388], ["O", 0.5224, 0.3181, 0.6501], ["Er", 0.3978, 0.0094, 0.3443], ["Er", 0.822, 0.5585, 0.4511], ["Al", 0.5732, 0.6128, 0.0312], ["Al", 0.2681, 0.6907, 0.3105], ["N", 0.3256, 0.896, 0.5472], ["O", 0.5856, 0.5934, 0.8716], ["N", 0.5636, 0.4983, 0.1446], ["Er", 0.2136, 0.5588, 0.5438], ["O", 0.3787, 0.1288, 0.5406], ["Er", 0.2971, 0.5434, 0.0955], ["Er", 0.8427, 0.6942, 0.1405], ["O", 0.0822, 0.1882, 0.5078], ["O", 0.7077, 0.1941, 0.8092], ["Er", 0.1005, 0.6351, 0.9092], ["Er", 0.0851, 0.8419, 0.1473], ["N", 0.2196, 0.5344, 0.3316], ["O", 0.9231, 0.8672, 0.2457], ["O", 0.8984, 0.0944, 0.3681], ["O", 0.7049, 0.2872, 0.1753], ["Er", 0.9971, 0.8981, 0.8817], ["Al", 0.4104, 0.7425, 0.5435], ["O", 0.758, 0.9867, 0.5615], ["O", 0.1376, 0.248, 0.9963], ["O", 0.8225, 0.5062, 0.1095], ["O", 0.5368, 0.2366, 0.9946], ["Er", 0.7065, 0.9953, 0.747], ["O", 0.761, 0.4928, 0.6194], ["Al", 0.7068, 0.442, 0.182], ["Er", 0.4827, 0.2618, 0.4674], ["N", 0.1903, 0.4021, 0.6372], ["Er", 0.9179, 0.1896, 0.8052], ["O", 0.3124, 0.2295, 0.805], ["O", 0.4685, 0.166, 0.2914], ["O", 0.2024, 0.0382, 0.3638], ["Er", 0.3513, 0.8296, 0.0351], ["Er", 0.675, 0.8188, 0.4763], ["O", 0.7305, 0.8087, 0.803], ["N", 0.5093, 0.0346, 0.7383], ["Er", 0.2107, 0.0945, 0.9063], ["N", 0.0838, 0.2631, 0.2404], ["Er", 0.9449, 0.4231, 0.9988], ["O", 0.5387, 0.9796, 0.4822], ["O", 0.1623, 0.8004, 0.3496], ["O", 0.8443, 0.7404, 0.5505], ["O", 0.4897, 0.818, 0.8868], ["O", 0.2676, 0.2826, 0.4113], ["Er", 0.9403, 0.0613, 0.5555], ["Al", 0.1876, 0.9139, 0.4609], ["Er", 0.7103, 0.1653, 0.009], ["Al", 0.9827, 0.7463, 0.6225], ["O", 0.3135, 0.361, 0.1685], ["Al", 0.1676, 0.3271, 0.1221], ["N", 0.6661, 0.7416, 0.0679], ["Er", 0.3989, 0.6458, 0.8267], ["O", 0.8294, 0.0652, 0.1317], ["N", 0.668, 0.2137, 0.4659], ["O", 0.4366, 0.9099, 0.1901], ["Er", 0.8042, 0.2695, 0.3543], ["Al", 0.4909, 0.9729, 0.8823], ["O", 0.703, 0.6819, 0.3538], ["Er", 0.9842, 0.7719, 0.3968], ["N", 0.8761, 0.2297, 0.6259], ["N", 0.9859, 0.7414, 0.0223]]}, "run_times": ["r²SCAN and HSE06 on the channel in our DFT code, 2 runs (3 to 12 atoms): 24 to 45 s each on 16 vCPUs (AMD EPYC, Intel Xeon).", "melt, quench and vibrations of the glass with PET-MAD, 6 runs (106 atoms): 1,478 to 2,058 s each on 4 vCPUs (AMD EPYC).", "r²SCAN relaxation of the glass in our DFT code, 6 runs (106 atoms): 102 to 420 s each on 16 vCPUs (AMD EPYC).", "levels of the glass in our DFT code, once with HSE06 and twice with dielectric-dependent PBE0, 6 runs (106 atoms): 199 to 638 s each on 16 vCPUs (AMD EPYC, Intel Xeon).", "melt and quench of the film with PET-MAD, 16 runs (143 atoms): 1,095 to 1,635 s each on 4 vCPUs (AMD EPYC, Intel Xeon).", "relaxation of the sheet on the film with PET-MAD and D3, 16 runs (179 atoms): 256 to 771 s each on 4 vCPUs (AMD EPYC, Intel Xeon).", "r²SCAN+rVV10 relaxation of the stack in our DFT code, 16 runs (179 atoms): 114 to 290 s each on 16 vCPUs (AMD EPYC, Intel Xeon)."]}